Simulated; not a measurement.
{"formula": "Ce2OsPt3Si4", "space_group": "P-4m2", "property": "magnetic ground state among collinear orders", "method": {"name": "r²SCAN", "program": "dft", "known_error": "On compounds of Ce, Yb and the actinides in our tests, it told rightly whether a magnet has a net moment or is an antiferromagnet in 29 of 41, and gave moments to 30 of 43 that have no magnetic order. Its competing phases and elements may have used any of our builds. Put on one zero, their energies agreed within 0.13 meV per atom in nine of ten, but about one magnetic run in fifty ended in another state."}, "notes": ["The moments are spins alone, and a site's is that within a sphere whose radius is about 0.4 of its atom's shortest bond.", "The values with spin–orbit coupling rest on a further run, with no atom moved and the spins started along c. All the others leave it out. A small change in Ce's spin doesn't show that the coupling matters little.", "r²SCAN leaves the 4f electron of trivalent Ce at the Fermi level, which can make an insulator a metal. A partly filled 4f shell has several states in r²SCAN, and a calculation can end in one that is up to 0.1 eV per atom above the lowest.", "r²SCAN can give a metal moments that are too large, or that the real one lacks, and can choose the wrong order.", "The moment on Ce is the spin alone, without the orbital moment, which opposes the spin and is usually larger."], "caution": "Some of these results are doubtful; see the notes after them.", "values": {"magnetic_order": "antiferromagnetic", "kind_of_order_is_decided_in_this_method": true, "net_moment_μB_per_formula_unit": 0.0, "site_moments_μB": {"Ce": [0.81, -0.81], "Os": [0.05, -0.05, 0.0]}, "with_spin_orbit": {"sizes_of_spin_moments_μB": {"Ce": 0.78}}, "without_it_on_the_same_k_points": {"sizes_of_spin_moments_μB": {"Ce": 0.81}}, "list_of_orders": [{"order": "the ground state's order (spins opposed in half of the Ce–Ce pairs at 4.20 Å, half at 5.70 Å and half at 5.87 Å)", "energy_meV_per_magnetic_atom": -9.5}, {"order": "spins opposed in all of the Ce–Ce pairs at 4.20 Å, half at 5.70 Å and half at 5.87 Å", "energy_meV_per_magnetic_atom": -8.3}, {"order": "spins opposed in none of the Ce–Ce pairs at 4.20 Å, all at 5.70 Å and all at 5.87 Å", "energy_meV_per_magnetic_atom": -1.6}, {"order": "spins opposed in none of the Ce–Ce pairs at 4.20 Å, all at 5.70 Å and none at 5.87 Å", "energy_meV_per_magnetic_atom": -0.7}, {"order": "parallel spins", "energy_meV_per_magnetic_atom": 0}]}, "structure": {"cell": {"a": 4.199, "c": 9.935}, "sites": [["Ce", "2g", 0, 0.5, 0.2549], ["Os", "1a", 0, 0, 0], ["Pt", "1b", 0.5, 0.5, 0], ["Pt", "2g", 0, 0.5, 0.624], ["Si", "1c", 0.5, 0.5, 0.5], ["Si", "1d", 0, 0, 0.5], ["Si", "2g", 0, 0.5, 0.8714]], "relaxed_in": "r²SCAN", "starting_structure": "a calculated one from the Alexandria database"}, "ground_state": {"method": "r²SCAN", "program": "dft", "energy_above_hull_meV_per_atom": 0}, "notes_on_the_results": {"notes": ["By their coarse meshes of k-points, the list's energies can be several meV off.", "Spins are opposed in half of the Ce–Ce pairs at 4.20 Å and in half at 5.70 Å.", "This is the lowest state found from nine collinear starts. The list's distances and energies, per Ce, are from rougher runs with fewer k-points, on the structure relaxed from parallel spins. With the full k-points, and relaxed only where that promised a gain, this state lies 8.8 meV per Ce below parallel spins. Relaxing this order promised next to no gain, so its structure is the one to which the parallel start relaxed. The list leaves out further states, from +0.9 up."]}}